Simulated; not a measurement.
{"material": "amorphous TiO₂ on monolayer MoSe₂", "family": "amorphous insulators on monolayer channels", "design": {"channel": "MoSe2", "host": "Ti", "guest": null, "share": 0.5, "nitrogen": 0}, "what": "one periodic stack of amorphous TiO₂ and monolayer MoSe₂, with two interfaces", "formula": "Mo12Ti41H8O86Se24", "method": "A stack is periodic, with one perfect trigonal prismatic sheet of 12 formula units between the two faces of a film of the insulator. The film was melted and quenched alone by the learned potential PET-MAD, with every mass set to 25 u, and four hydrogens on each face, which extra anions balance (two H₂O in an oxide). Restraints kept it within 21 Å, the anions apart, and each hydrogen on an anion near its face. That potential, with D3's dispersion, laid the sheet on the film and set the stack's height. Then r²SCAN+rVV10 relaxed its atoms for up to about eight steps at Γ, and r²SCAN at one other k-point lined up the sheet and the film's middle by the potentials at their atoms. The insulator's edges are medians over 6 cells of the glass alone, which PET-MAD quenched and r²SCAN relaxed. They are from PBE0 with 1/ε∞ of exact exchange, in one snapshot of PET-MAD's zero-point and 300 K vibrations. The sheet is cut from the 2H crystal, as r²SCAN+rVV10 relaxes that. Its edges are the free sheet's in HSE06, each moved as spin–orbit coupling moves r²SCAN's. The code is our DFT code, but for the crystal, the spin–orbit shifts and the glass's ε∞, which are VASP's.", "check_against_measurements": {"summary": "This method failed its check, against 20 barriers for holes by photoemission on MoS₂ and WS₂ of one or more layers. A change of insulator was 1.31 eV off (root mean square), where 0.5 was allowed and predicting no change gives 1.28. The values were 1.0 eV off, and the worst, one each of TiO₂ and ZnO, 2.5 eV. Three changes of channel on silica were 0.95 eV off, against 0.57. Six conduction edges by internal photoemission were from 0.4 eV too low to 1.4 eV too high. These figures are from before hydrogen was tethered to the anions in the melt. The channel's gap, which the barrier for electrons subtracts, is unchecked, as are the density, the permittivity and the bonds.", "properties": {}}, "caveats": ["The barriers rest on the dipoles of the film's faces, which the potential and the assumed amount of hydrogen set, and the standard errors leave that out. The potential feels no long-range field, and nothing keeps a film unpolarised. So a stack's barriers are for the film's middle, between faces whose own can differ by 2 eV. An insulator that is grown on a sheet may meet it quite differently, and its screening of the sheet's gap isn't included.", "A stack has a gap if r²SCAN gives it over 0.3 eV at its one k-point. The others are averaged in, and the mean is unsound if they are the majority.", "By our own rule, a cell is partly crystallised if its cations' strongest Bragg peak is over half a perfect crystal's. Glassy ones have 0.15 to 0.4 of it, and some lie between.", "The hybrid's gaps of these glasses can miss those of real films by about 2 eV either way. Silica's is 9.9 eV against a measured 8.9 (Afanas'ev and Stesmans, 2000).", "The quick quench leaves defects in some films, such as molecules of water, or silicon with under four anions."], "this_stack": {"electron_barrier_ev": -0.085, "hole_barrier_ev": 2.947, "r2scan_gap_at_one_k_point_ev": 1.013}, "mean_of_all_stacks": {"electron_barrier_ev": -0.024, "hole_barrier_ev": 2.886, "percent_with_a_gap": 100.0}, "partly_crystallised": false, "strongest_bragg_peak_of_the_cations": 0.286, "closest_pair_across_without_hydrogen": {"atoms": "Se–O", "angstrom": 2.8}, "hydrogens_on_no_anion": 0, "quench_ps": 14.4, "structure_from_learned_potential": {"lattice_angstrom": [[11.46, 0.0, 0.0], [-5.73, 9.924, 0.0], [0.0, 0.0, 22.905]], "sites_fractional": [["Mo", 0.1844, 0.671, 0.0647], ["Se", 0.8513, 0.3363, 0.9914], ["Se", 0.8521, 0.3381, 0.1354], ["Mo", 0.3513, 0.0054, 0.0662], ["Se", 0.0193, 0.6718, 0.9917], ["Se", 0.0162, 0.6694, 0.1367], ["Mo", 0.1843, 0.1704, 0.0649], ["Se", 0.8546, 0.8404, 0.9912], ["Se", 0.85, 0.8365, 0.136], ["Mo", 0.3515, 0.5038, 0.0636], ["Se", 0.0182, 0.1702, 0.9922], ["Se", 0.0175, 0.1705, 0.1369], ["Mo", 0.5181, 0.8378, 0.064], ["Se", 0.1829, 0.5029, 0.9929], ["Se", 0.1854, 0.5039, 0.1366], ["Mo", 0.5176, 0.3373, 0.0637], ["Se", 0.1856, 0.0044, 0.9931], ["Se", 0.183, 0.0039, 0.1377], ["Mo", 0.6863, 0.6724, 0.0619], ["Se", 0.3502, 0.3362, 0.9916], ["Se", 0.3522, 0.3387, 0.1365], ["Mo", 0.8517, 0.0042, 0.0643], ["Se", 0.5177, 0.6714, 0.9912], ["Se", 0.5202, 0.6704, 0.134], ["Mo", 0.6846, 0.1708, 0.0644], ["Se", 0.3506, 0.8408, 0.9941], ["Se", 0.3516, 0.8366, 0.1373], ["Mo", 0.8518, 0.5041, 0.0632], ["Se", 0.5169, 0.1694, 0.9925], ["Se", 0.5196, 0.1735, 0.1374], ["Mo", 0.0182, 0.8377, 0.0646], ["Se", 0.6847, 0.5031, 0.9904], ["Se", 0.6851, 0.5069, 0.1336], ["Mo", 0.0175, 0.3361, 0.0643], ["Se", 0.6846, 0.0045, 0.9918], ["Se", 0.6845, 0.0038, 0.1365], ["O", 0.0465, 0.8575, 0.2992], ["O", 0.7563, 0.7289, 0.8519], ["Ti", 0.9784, 0.3158, 0.3589], ["Ti", 0.7476, 0.6646, 0.4591], ["Ti", 0.4165, 0.2424, 0.715], ["Ti", 0.4764, 0.7617, 0.754], ["O", 0.6131, 0.5277, 0.5157], ["O", 0.0963, 0.2334, 0.7758], ["O", 0.8323, 0.9844, 0.789], ["Ti", 0.2861, 0.4157, 0.4014], ["Ti", 0.8397, 0.1137, 0.606], ["Ti", 0.4105, 0.1825, 0.3742], ["O", 0.0948, 0.2669, 0.4063], ["Ti", 0.9204, 0.1479, 0.7574], ["O", 0.0963, 0.6787, 0.355], ["O", 0.2934, 0.5435, 0.5596], ["Ti", 0.5399, 0.5486, 0.699], ["O", 0.6112, 0.077, 0.8366], ["Ti", 0.5432, 0.6684, 0.313], ["Ti", 0.3781, 0.9169, 0.4782], ["O", 0.6191, 0.0017, 0.2895], ["O", 0.9019, 0.1826, 0.3055], ["O", 0.5447, 0.9446, 0.5029], ["Ti", 0.632, 0.3588, 0.4867], ["O", 0.7958, 0.6678, 0.6319], ["O", 0.38, 0.0292, 0.3234], ["O", 0.2321, 0.6921, 0.6606], ["O", 0.3804, 0.587, 0.7072], ["O", 0.9221, 0.7506, 0.4152], ["O", 0.5154, 0.0563, 0.4142], ["O", 0.7341, 0.395, 0.2387], ["O", 0.31, 0.7994, 0.3014], ["O", 0.2966, 0.717, 0.7851], ["O", 0.0591, 0.3714, 0.5051], ["O", 0.9976, 0.6339, 0.7683], ["O", 0.4526, 0.6849, 0.2519], ["Ti", 0.1213, 0.1745, 0.6351], ["O", 0.6542, 0.1496, 0.7107], ["Ti", 0.6564, 0.2064, 0.7831], ["O", 0.0128, 0.1697, 0.5736], ["O", 0.0435, 0.4956, 0.8613], ["O", 0.4899, 0.2708, 0.4422], ["O", 0.4571, 0.7539, 0.3597], ["O", 0.3416, 0.6869, 0.897], ["O", 0.4791, 0.774, 0.6111], ["Ti", 0.1717, 0.7794, 0.5913], ["O", 0.3308, 0.943, 0.612], ["O", 0.8618, 0.2809, 0.6074], ["O", 0.3463, 0.0431, 0.5072], ["O", 0.5069, 0.5456, 0.6135], ["Ti", 0.9296, 0.5709, 0.3955], ["O", 0.404, 0.3972, 0.7386], ["O", 0.2017, 0.0005, 0.394], ["Ti", 0.2532, 0.651, 0.3605], ["O", 0.2835, 0.243, 0.3739], ["O", 0.1895, 0.3452, 0.666], ["O", 0.6886, 0.702, 0.3916], ["O", 0.7985, 0.0756, 0.5162], ["O", 0.0187, 0.5664, 0.4597], ["Ti", 0.4807, 0.9304, 0.3505], ["O", 0.2562, 0.1826, 0.5895], ["O", 0.9401, 0.9874, 0.3618], ["O", 0.2594, 0.7627, 0.5221], ["O", 0.6206, 0.7401, 0.7181], ["O", 0.869, 0.4923, 0.6796], ["O", 0.0248, 0.9726, 0.64], ["O", 0.0528, 0.8188, 0.5635], ["Ti", 0.4532, 0.5505, 0.5288], ["Ti", 0.0941, 0.9353, 0.7091], ["Ti", 0.3718, 0.1246, 0.5786], ["O", 0.58, 0.8049, 0.8159], ["O", 0.7563, 0.5061, 0.4387], ["O", 0.5603, 0.722, 0.5079], ["O", 0.2231, 0.1267, 0.7071], ["Ti", 0.6159, 0.8694, 0.5594], ["Ti", 0.6314, 0.4714, 0.597], ["O", 0.1565, 0.4695, 0.3381], ["Ti", 0.7499, 0.7992, 0.7819], ["O", 0.9234, 0.1251, 0.6785], ["O", 0.8599, 0.2615, 0.784], ["O", 0.0653, 0.575, 0.5777], ["Ti", 0.8698, 0.6453, 0.7078], ["O", 0.8906, 0.4118, 0.3592], ["O", 0.2579, 0.5739, 0.4354], ["Ti", 0.8562, 0.7798, 0.3474], ["O", 0.4195, 0.515, 0.3532], ["Ti", 0.7871, 0.0036, 0.3305], ["O", 0.6977, 0.2463, 0.4858], ["Ti", 0.8964, 0.826, 0.5885], ["O", 0.3056, 0.8337, 0.4066], ["Ti", 0.2065, 0.8733, 0.3416], ["Ti", 0.5194, 0.0258, 0.6617], ["O", 0.8322, 0.7906, 0.5152], ["Ti", 0.3328, 0.6214, 0.6324], ["O", 0.2163, 0.9006, 0.7518], ["Ti", 0.6696, 0.4639, 0.2937], ["Ti", 0.9011, 0.4515, 0.6069], ["O", 0.9268, 0.8338, 0.7444], ["O", 0.2993, 0.4776, 0.8206], ["O", 0.4762, 0.8982, 0.7164], ["Ti", 0.9821, 0.195, 0.4863], ["O", 0.8665, 0.2005, 0.4235], ["O", 0.7621, 0.4013, 0.8068], ["O", 0.7108, 0.5973, 0.7454], ["O", 0.4585, 0.1554, 0.6561], ["O", 0.0591, 0.0842, 0.4754], ["O", 0.7744, 0.9067, 0.5977], ["O", 0.1111, 0.4773, 0.7548], ["O", 0.3636, 0.4284, 0.4715], ["O", 0.5978, 0.5604, 0.2692], ["O", 0.5404, 0.3108, 0.3297], ["O", 0.6395, 0.0319, 0.6081], ["O", 0.6726, 0.9745, 0.3891], ["O", 0.7759, 0.4638, 0.5629], ["Ti", 0.1076, 0.0933, 0.4019], ["O", 0.5768, 0.4076, 0.6717], ["Ti", 0.9572, 0.4551, 0.7934], ["Ti", 0.1714, 0.7339, 0.7337], ["O", 0.8266, 0.6071, 0.3254], ["O", 0.5246, 0.298, 0.5617], ["Ti", 0.1468, 0.554, 0.5014], ["Ti", 0.2281, 0.5755, 0.8407], ["O", 0.7371, 0.8342, 0.2994], ["O", 0.0621, 0.7693, 0.6719], ["O", 0.4955, 0.2159, 0.7747], ["Ti", 0.224, 0.3956, 0.7458], ["Ti", 0.6877, 0.0968, 0.4554], ["H", 0.7788, 0.3503, 0.2553], ["H", 0.4021, 0.7317, 0.2576], ["H", 0.0647, 0.9391, 0.2794], ["H", 0.6048, 0.0124, 0.2489], ["H", 0.6124, 0.9929, 0.8331], ["H", 0.6874, 0.7144, 0.88], ["H", 0.7255, 0.4609, 0.8016], ["H", 0.4327, 0.7456, 0.8831]]}, "structure_after_r2scan": {"lattice_angstrom": [[11.46, 0.0, 0.0], [-5.73, 9.924, 0.0], [0.0, 0.0, 22.905]], "sites_fractional": [["Mo", 0.2242, 0.6975, 0.0617], ["Se", 0.8893, 0.3622, 0.9892], ["Se", 0.8903, 0.3643, 0.1345], ["Mo", 0.3908, 0.0318, 0.0628], ["Se", 0.0583, 0.6979, 0.9887], ["Se", 0.0574, 0.6968, 0.1342], ["Mo", 0.2242, 0.1979, 0.0621], ["Se", 0.8937, 0.8666, 0.9884], ["Se", 0.8906, 0.8631, 0.134], ["Mo", 0.3911, 0.5305, 0.061], ["Se", 0.0574, 0.1971, 0.9893], ["Se", 0.057, 0.1965, 0.135], ["Mo", 0.5575, 0.8639, 0.0612], ["Se", 0.2195, 0.5264, 0.9902], ["Se", 0.2243, 0.5301, 0.134], ["Mo", 0.5577, 0.3646, 0.0616], ["Se", 0.225, 0.0317, 0.9896], ["Se", 0.2231, 0.0307, 0.135], ["Mo", 0.726, 0.6988, 0.0599], ["Se", 0.3905, 0.3633, 0.9889], ["Se", 0.3917, 0.3655, 0.1344], ["Mo", 0.8913, 0.0307, 0.0618], ["Se", 0.5582, 0.6977, 0.9883], ["Se", 0.5599, 0.6972, 0.1325], ["Mo", 0.7233, 0.1973, 0.0621], ["Se", 0.3909, 0.8676, 0.9904], ["Se", 0.3914, 0.8637, 0.1347], ["Mo", 0.8913, 0.5307, 0.0612], ["Se", 0.5568, 0.197, 0.9894], ["Se", 0.557, 0.1982, 0.1346], ["Mo", 0.058, 0.8641, 0.0617], ["Se", 0.7246, 0.5298, 0.9881], ["Se", 0.7253, 0.5343, 0.1325], ["Mo", 0.0552, 0.3617, 0.0623], ["Se", 0.7246, 0.0313, 0.9891], ["Se", 0.7236, 0.0298, 0.1343], ["O", 0.0341, 0.8462, 0.3002], ["O", 0.7436, 0.7222, 0.8531], ["Ti", 0.9656, 0.3086, 0.3611], ["Ti", 0.7409, 0.6585, 0.4595], ["Ti", 0.408, 0.2383, 0.7161], ["Ti", 0.4627, 0.7536, 0.7547], ["O", 0.6003, 0.5212, 0.516], ["O", 0.0866, 0.223, 0.7776], ["O", 0.8225, 0.9763, 0.7879], ["Ti", 0.2727, 0.405, 0.4003], ["Ti", 0.8299, 0.11, 0.6077], ["Ti", 0.3984, 0.1724, 0.3757], ["O", 0.0816, 0.2566, 0.4073], ["Ti", 0.91, 0.1421, 0.7596], ["O", 0.0877, 0.6717, 0.3569], ["O", 0.2834, 0.5395, 0.5607], ["Ti", 0.526, 0.5403, 0.7001], ["O", 0.5973, 0.0691, 0.8376], ["Ti", 0.5291, 0.6585, 0.3103], ["Ti", 0.367, 0.9099, 0.4787], ["O", 0.6072, 0.9877, 0.2874], ["O", 0.8897, 0.1753, 0.3081], ["O", 0.5337, 0.9396, 0.5038], ["Ti", 0.619, 0.3521, 0.4875], ["O", 0.7874, 0.6655, 0.6336], ["O", 0.372, 0.0214, 0.324], ["O", 0.2229, 0.6882, 0.6615], ["O", 0.3676, 0.58, 0.7075], ["O", 0.9112, 0.742, 0.4158], ["O", 0.5064, 0.0516, 0.4142], ["O", 0.7175, 0.3856, 0.2375], ["O", 0.2982, 0.7925, 0.3016], ["O", 0.28, 0.6998, 0.787], ["O", 0.0529, 0.3653, 0.5066], ["O", 0.9881, 0.6237, 0.7672], ["O", 0.4361, 0.6733, 0.2502], ["Ti", 0.1118, 0.1653, 0.6358], ["O", 0.6459, 0.1416, 0.7133], ["Ti", 0.6478, 0.2013, 0.7854], ["O", 0.0016, 0.1601, 0.5745], ["O", 0.0478, 0.4981, 0.86], ["O", 0.4754, 0.2625, 0.4436], ["O", 0.4468, 0.7482, 0.359], ["O", 0.3711, 0.7002, 0.8974], ["O", 0.4715, 0.7723, 0.6125], ["Ti", 0.1612, 0.7749, 0.5929], ["O", 0.3228, 0.9378, 0.6133], ["O", 0.8519, 0.2773, 0.6049], ["O", 0.3369, 0.037, 0.5081], ["O", 0.4959, 0.5402, 0.6142], ["Ti", 0.9176, 0.563, 0.3961], ["O", 0.3936, 0.3914, 0.74], ["O", 0.193, 0.9943, 0.3931], ["Ti", 0.2454, 0.6449, 0.3623], ["O", 0.2715, 0.2356, 0.3749], ["O", 0.1844, 0.3337, 0.667], ["O", 0.6785, 0.6956, 0.3939], ["O", 0.7866, 0.0678, 0.517], ["O", 0.0051, 0.556, 0.4607], ["Ti", 0.4696, 0.9252, 0.3498], ["O", 0.2457, 0.172, 0.5899], ["O", 0.927, 0.9775, 0.361], ["O", 0.2486, 0.758, 0.5229], ["O", 0.6067, 0.7327, 0.719], ["O", 0.8541, 0.487, 0.6776], ["O", 0.012, 0.9667, 0.6438], ["O", 0.0444, 0.8183, 0.5658], ["Ti", 0.441, 0.5445, 0.5284], ["Ti", 0.0845, 0.9287, 0.712], ["Ti", 0.3645, 0.1183, 0.5797], ["O", 0.5703, 0.8002, 0.816], ["O", 0.7435, 0.4967, 0.4388], ["O", 0.5481, 0.7174, 0.5094], ["O", 0.2149, 0.1179, 0.7082], ["Ti", 0.608, 0.8663, 0.5597], ["Ti", 0.6208, 0.4673, 0.5973], ["O", 0.1468, 0.4608, 0.3424], ["Ti", 0.7362, 0.7894, 0.7833], ["O", 0.912, 0.1246, 0.6798], ["O", 0.8478, 0.2517, 0.7894], ["O", 0.0557, 0.5727, 0.5785], ["Ti", 0.8591, 0.6395, 0.7095], ["O", 0.8784, 0.4055, 0.3594], ["O", 0.2491, 0.5724, 0.4375], ["Ti", 0.8425, 0.771, 0.3469], ["O", 0.4069, 0.5091, 0.3535], ["Ti", 0.7735, 0.9951, 0.3293], ["O", 0.6831, 0.238, 0.4885], ["Ti", 0.8854, 0.8226, 0.5902], ["O", 0.2985, 0.8288, 0.4064], ["Ti", 0.1952, 0.8635, 0.3405], ["Ti", 0.5103, 0.0203, 0.6636], ["O", 0.8186, 0.7819, 0.5174], ["Ti", 0.3251, 0.6198, 0.6329], ["O", 0.205, 0.893, 0.7551], ["Ti", 0.6574, 0.4533, 0.294], ["Ti", 0.8895, 0.4476, 0.6058], ["O", 0.916, 0.8233, 0.7465], ["O", 0.2883, 0.4758, 0.8198], ["O", 0.4583, 0.8889, 0.7177], ["Ti", 0.9723, 0.1881, 0.4875], ["O", 0.8567, 0.2003, 0.4266], ["O", 0.757, 0.3975, 0.8066], ["O", 0.6988, 0.5915, 0.7463], ["O", 0.4521, 0.1508, 0.6572], ["O", 0.0435, 0.0723, 0.4746], ["O", 0.7647, 0.9032, 0.5994], ["O", 0.0849, 0.4533, 0.7456], ["O", 0.3503, 0.4225, 0.4715], ["O", 0.5858, 0.5511, 0.2701], ["O", 0.5301, 0.3025, 0.3319], ["O", 0.6307, 0.0282, 0.6096], ["O", 0.6653, 0.9724, 0.3891], ["O", 0.7655, 0.4626, 0.5617], ["Ti", 0.0945, 0.0837, 0.4012], ["O", 0.5648, 0.402, 0.6719], ["Ti", 0.9528, 0.4473, 0.7943], ["Ti", 0.1623, 0.7277, 0.735], ["O", 0.8144, 0.5992, 0.3262], ["O", 0.5147, 0.2936, 0.5628], ["Ti", 0.1365, 0.5482, 0.5024], ["Ti", 0.2365, 0.581, 0.8512], ["O", 0.7226, 0.8209, 0.3006], ["O", 0.0543, 0.7654, 0.6734], ["O", 0.4891, 0.2144, 0.7753], ["Ti", 0.2066, 0.3874, 0.7468], ["Ti", 0.677, 0.0916, 0.4565], ["H", 0.7315, 0.3116, 0.2479], ["H", 0.3831, 0.718, 0.2548], ["H", 0.0491, 0.9163, 0.2726], ["H", 0.5891, 0.9784, 0.2459], ["H", 0.6024, 0.9869, 0.836], ["H", 0.6838, 0.7052, 0.8858], ["H", 0.7203, 0.4576, 0.8046], ["H", 0.4594, 0.7492, 0.8786]]}, "definitions": "The barrier for holes is the channel's valence edge less the insulator's, and that for electrons is the insulator's conduction edge less the channel's. By our own rule, the glass's valence edge passes over one filled level for every 20 anions, which in oxides usually puts it 0.2 to 0.7 eV under the highest, and with nitrogen can put it further. Its conduction edge passes over up to as many empty levels that are spread over fewer than ten atoms.", "run_times": ["r²SCAN and HSE06 on the channel in our DFT code, 2 runs (3 to 12 atoms): 10 to 58 s each on 16 vCPUs (AMD EPYC).", "melt, quench and vibrations of the glass with PET-MAD, 6 runs (105 atoms): 1,273 to 3,228 s each on 4 vCPUs (AMD EPYC, Intel Xeon).", "r²SCAN relaxation of the glass in our DFT code, 6 runs (105 atoms): 143 to 1,404 s each on 16 vCPUs (AMD EPYC, Intel Xeon).", "levels of the glass in our DFT code, once with HSE06 and twice with dielectric-dependent PBE0, 6 runs (105 atoms): 282 to 732 s each on 16 vCPUs (AMD EPYC).", "melt and quench of the film with PET-MAD, 16 runs (135 atoms): 877 to 2,241 s each on 4 vCPUs (AMD EPYC, Intel Xeon).", "relaxation of the sheet on the film with PET-MAD and D3, 16 runs (171 atoms): 319 to 635 s each on 4 vCPUs (AMD EPYC, Intel Xeon).", "r²SCAN+rVV10 relaxation of the stack in our DFT code, 16 runs (171 atoms): 70 to 280 s each on 16 vCPUs (AMD EPYC, Intel Xeon)."]}